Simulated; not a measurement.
{"material": "amorphous Si₀.₇Hf₀.₃O₂ on Si", "family": "amorphous insulators on silicon, germanium and other cubic channels", "design": {"channel": "Si", "host": "Si", "guest": "Hf", "share": 0.3, "nitrogen": 0}, "what": "one cell of amorphous Si₀.₇Hf₀.₃O₂", "formula": "Hf11O74Si26", "method": "Quenched from the melt with the learned potential PET-MAD, which also gave the vibrations, and relaxed with its cell in r²SCAN (our DFT code). The gap with vibrations is from one snapshot, so its difference from the gap at rest is noisy. A gap is at Γ. It passes over one filled level for every 20 anions, and up to as many empty ones that are spread over fewer than ten atoms. The optical permittivity is from r²SCAN in VASP.", "check_against_measurements": {"summary": "This method failed its check, against internal photoemission from one group on 12 channels and photoemission from seven groups on silicon. Between channels, a change in the insulator's conduction edge over the channel's valence edge was 0.68 eV off (root mean square), where 0.5 was allowed and predicting no change gives 0.70. A change of insulator was 0.69 eV off for electrons, against 0.64, and 0.87 for holes, against 0.92. Without silica, both were about twice as far off as predicting no change. Against internal photoemission, the conduction edges of insulators other than silica lay 0.5 eV too low on silicon, on average, and 0.5 eV too high on germanium. Barriers for holes were 0.7 eV too high on average, and Al₂O₃'s and HfO₂'s on silicon 0.9 to 2.3 eV too high. Nine of the alloy channels weren't compared, SiGe among them. The channel's gap, which the barrier for electrons subtracts, is unchecked, as are the density, the permittivity and the bonds.", "properties": {}}, "caveats": ["By our own rule, a cell is partly crystallised if its cations' strongest Bragg peak is over half a perfect crystal's. Glassy ones have 0.15 to 0.4 of it, and some lie between.", "The hybrid's gaps of these glasses can miss those of real films by about 2 eV either way. Silica's is 9.9 eV against a measured 8.9 (Afanas'ev and Stesmans, 2000)."], "quench_ps": 13.8, "partly_crystallised": false, "density_g_cm3": 3.949, "optical_permittivity_zz": 2.563, "gap_ev": {"r2scan": 5.24, "hse06": 6.398, "dielectric_dependent_pbe0": 8.569, "dielectric_dependent_pbe0_with_vibrations": 8.369}, "cations": {"Hf": {"anions_around": 5.273, "median_bond_angstrom": 1.991}, "Si": {"anions_around": 4.038, "median_bond_angstrom": 1.62}}, "largest_force_left_ev_angstrom": 0.042, "structure_from_learned_potential": {"lattice_angstrom": [[12.01, 0.0, 0.0], [0.0, 12.01, 0.0], [0.0, 0.0, 12.01]], "sites_fractional": [["Hf", 0.8997, 0.3608, 0.9191], ["O", 0.6613, 0.8299, 0.284], ["O", 0.7048, 0.1964, 0.8475], ["Si", 0.9679, 0.5283, 0.2], ["Si", 0.0435, 0.2799, 0.2207], ["Si", 0.1268, 0.6977, 0.1233], ["Si", 0.0764, 0.0719, 0.1073], ["O", 0.456, 0.5191, 0.5919], ["O", 0.0443, 0.7531, 0.4598], ["O", 0.1142, 0.0134, 0.9933], ["O", 0.1094, 0.2022, 0.1277], ["O", 0.921, 0.3339, 0.7604], ["Si", 0.844, 0.8437, 0.8467], ["O", 0.8451, 0.8524, 0.7081], ["Si", 0.738, 0.6031, 0.8634], ["O", 0.7089, 0.5865, 0.7306], ["O", 0.4414, 0.5639, 0.0494], ["O", 0.122, 0.689, 0.6801], ["O", 0.779, 0.0082, 0.316], ["O", 0.8381, 0.5099, 0.1723], ["Si", 0.1634, 0.0038, 0.664], ["O", 0.9353, 0.8161, 0.2849], ["O", 0.341, 0.6276, 0.3642], ["O", 0.9676, 0.2782, 0.5554], ["O", 0.4212, 0.8743, 0.9145], ["O", 0.7451, 0.1173, 0.0887], ["Si", 0.8702, 0.3238, 0.6371], ["O", 0.2462, 0.6495, 0.0861], ["Hf", 0.3249, 0.8377, 0.7892], ["O", 0.0416, 0.4303, 0.9522], ["Si", 0.3715, 0.5005, 0.332], ["O", 0.3279, 0.0971, 0.3269], ["O", 0.5635, 0.26, 0.6889], ["O", 0.5224, 0.0539, 0.9779], ["Si", 0.4451, 0.2155, 0.6458], ["Si", 0.5745, 0.7893, 0.1907], ["O", 0.6934, 0.3745, 0.2703], ["Hf", 0.0009, 0.7709, 0.6137], ["Hf", 0.9316, 0.9777, 0.2826], ["O", 0.1217, 1.0, 0.2163], ["O", 0.7492, 0.9328, 0.8825], ["O", 0.499, 0.2596, 0.2478], ["O", 0.2577, 0.4449, 0.0087], ["Hf", 0.2275, 0.2145, 0.7336], ["O", 0.0364, 0.4117, 0.198], ["O", 0.186, 0.552, 0.8347], ["Si", 0.8568, 0.1928, 0.0981], ["Hf", 0.6904, 0.9037, 0.6514], ["O", 0.4797, 0.748, 0.4717], ["O", 0.1009, 0.2597, 0.3397], ["O", 0.1512, 0.0776, 0.778], ["Hf", 0.0607, 0.1769, 0.4716], ["Hf", 0.2829, 0.9649, 0.2559], ["O", 0.454, 0.7728, 0.2483], ["Si", 0.7394, 0.4198, 0.1531], ["O", 0.4433, 0.1358, 0.5415], ["O", 0.5036, 0.475, 0.3205], ["Si", 0.0888, 0.8878, 0.9475], ["O", 0.1325, 0.7333, 0.254], ["O", 0.6871, 0.6107, 0.5266], ["O", 0.3593, 0.9618, 0.1108], ["O", 0.1825, 0.8472, 0.8618], ["Si", 0.3939, 0.7512, 0.3683], ["Si", 0.6735, 0.9398, 0.3628], ["O", 0.6349, 0.4666, 0.084], ["O", 0.2411, 0.5072, 0.6266], ["O", 0.566, 0.2909, 0.4379], ["O", 0.28, 0.9363, 0.6664], ["O", 0.1936, 0.3324, 0.8341], ["Si", 0.5677, 0.3526, 0.3185], ["Si", 0.4605, 0.943, 0.024], ["O", 0.5767, 0.7939, 0.6854], ["O", 0.0274, 0.6079, 0.1083], ["O", 0.9666, 0.8763, 0.891], ["O", 0.8055, 0.4976, 0.9076], ["O", 0.7745, 0.2285, 0.6379], ["Si", 0.0208, 0.7231, 0.3325], ["O", 0.0946, 0.8075, 0.0546], ["Hf", 0.6799, 0.0697, 0.9494], ["Hf", 0.5453, 0.6588, 0.5894], ["O", 0.9268, 0.2057, 0.9828], ["Si", 0.5748, 0.5806, 0.0489], ["O", 0.5636, 0.0149, 0.3548], ["Si", 0.2211, 0.6063, 0.717], ["O", 0.9765, 0.5953, 0.3177], ["O", 0.1762, 0.122, 0.582], ["O", 0.3127, 0.4776, 0.2131], ["O", 0.9914, 0.0455, 0.4176], ["Si", 0.3468, 0.4468, 0.5673], ["O", 0.059, 0.9294, 0.6312], ["O", 0.8102, 0.718, 0.8798], ["Si", 0.1676, 0.4409, 0.9091], ["O", 0.7005, 0.903, 0.4914], ["O", 0.8882, 0.6497, 0.6144], ["O", 0.6145, 0.6731, 0.1382], ["O", 0.3509, 0.3203, 0.6248], ["O", 0.618, 0.6163, 0.9257], ["O", 0.7961, 0.3246, 0.0733], ["O", 0.9153, 0.2311, 0.219], ["Hf", 0.478, 0.1524, 0.3782], ["O", 0.8184, 0.4412, 0.5962], ["O", 0.9424, 0.0509, 0.1269], ["Si", 0.6739, 0.1872, 0.7156], ["O", 0.5612, 0.8777, 0.0895], ["O", 0.3775, 0.1609, 0.751], ["O", 0.6496, 0.0553, 0.6943], ["Si", 0.7821, 0.5696, 0.6137], ["O", 0.3227, 0.4261, 0.4354], ["O", 0.3337, 0.6829, 0.7319], ["Si", 0.3167, 0.5332, 0.0901], ["O", 0.3044, 0.8509, 0.3728]]}, "structure_after_r2scan": {"lattice_angstrom": [[11.457, 0.141, 0.359], [0.141, 11.675, -0.014], [0.359, -0.014, 12.202]], "sites_fractional": [["Hf", 0.886, 0.3409, 0.9011], ["O", 0.6556, 0.8261, 0.285], ["O", 0.7268, 0.2292, 0.8401], ["Si", 0.9572, 0.5354, 0.2007], ["Si", 0.0452, 0.2783, 0.2096], ["Si", 0.1194, 0.7068, 0.1164], ["Si", 0.0847, 0.0642, 0.0943], ["O", 0.4593, 0.5084, 0.5695], ["O", 0.0567, 0.7395, 0.4599], ["O", 0.1263, 0.0101, 0.9781], ["O", 0.1062, 0.2019, 0.1053], ["O", 0.9484, 0.3257, 0.7464], ["Si", 0.8504, 0.8453, 0.8407], ["O", 0.8345, 0.858, 0.7056], ["Si", 0.7337, 0.6035, 0.8626], ["O", 0.6964, 0.5886, 0.7355], ["O", 0.433, 0.5384, 0.0465], ["O", 0.1337, 0.6884, 0.6852], ["O", 0.7659, 0.0203, 0.3271], ["O", 0.8209, 0.5238, 0.1816], ["Si", 0.1791, 0.9968, 0.6572], ["O", 0.9309, 0.8347, 0.3105], ["O", 0.3211, 0.6337, 0.3681], ["O", 0.0077, 0.2834, 0.5392], ["O", 0.4325, 0.8913, 0.9189], ["O", 0.7305, 0.1198, 0.1069], ["Si", 0.8999, 0.3211, 0.6246], ["O", 0.2461, 0.6545, 0.0786], ["Hf", 0.3676, 0.8366, 0.7835], ["O", 0.0253, 0.4158, 0.9462], ["Si", 0.3493, 0.5025, 0.3323], ["O", 0.2899, 0.1038, 0.3603], ["O", 0.5769, 0.2692, 0.6835], ["O", 0.5432, 0.0685, 0.9782], ["Si", 0.4622, 0.2065, 0.6457], ["Si", 0.5614, 0.7955, 0.1964], ["O", 0.6872, 0.3636, 0.2705], ["Hf", 0.0115, 0.767, 0.6126], ["Hf", 0.9302, 0.999, 0.2885], ["O", 0.1292, 0.0001, 0.2055], ["O", 0.7666, 0.9402, 0.9016], ["O", 0.4848, 0.2497, 0.2569], ["O", 0.2334, 0.4362, 0.0234], ["Hf", 0.2291, 0.2101, 0.7334], ["O", 0.0224, 0.412, 0.1908], ["O", 0.1909, 0.5527, 0.8463], ["Si", 0.856, 0.1802, 0.1037], ["Hf", 0.6777, 0.9107, 0.6497], ["O", 0.4613, 0.7493, 0.4785], ["O", 0.119, 0.2651, 0.3146], ["O", 0.1507, 0.0681, 0.7721], ["Hf", 0.112, 0.1759, 0.4494], ["Hf", 0.2868, 0.966, 0.2652], ["O", 0.4302, 0.8055, 0.2619], ["Si", 0.7387, 0.4179, 0.1575], ["O", 0.4797, 0.1128, 0.5515], ["O", 0.4877, 0.4756, 0.3103], ["Si", 0.1024, 0.8817, 0.9301], ["O", 0.1287, 0.7454, 0.2438], ["O", 0.682, 0.6193, 0.538], ["O", 0.3667, 0.9889, 0.1186], ["O", 0.2121, 0.8299, 0.8592], ["Si", 0.3704, 0.7603, 0.3828], ["Si", 0.6587, 0.9395, 0.3636], ["O", 0.6346, 0.459, 0.0843], ["O", 0.2421, 0.4931, 0.6407], ["O", 0.5408, 0.2974, 0.4413], ["O", 0.3022, 0.9268, 0.6658], ["O", 0.2075, 0.3282, 0.8404], ["Si", 0.5531, 0.3492, 0.3186], ["Si", 0.4719, 0.9597, 0.0259], ["O", 0.5451, 0.8111, 0.6947], ["O", 0.0192, 0.6137, 0.1064], ["O", 0.9863, 0.8677, 0.8603], ["O", 0.797, 0.4868, 0.8954], ["O", 0.8017, 0.221, 0.6272], ["Si", 0.02, 0.7297, 0.3366], ["O", 0.081, 0.8125, 0.0437], ["Hf", 0.7088, 0.093, 0.95], ["Hf", 0.5228, 0.6597, 0.597], ["O", 0.895, 0.1754, 0.969], ["Si", 0.5655, 0.575, 0.056], ["O", 0.5357, 0.0071, 0.3473], ["Si", 0.2313, 0.6009, 0.7263], ["O", 0.9695, 0.6024, 0.3161], ["O", 0.2012, 0.1167, 0.5812], ["O", 0.2857, 0.4825, 0.2198], ["O", 0.0102, 0.0587, 0.4123], ["Si", 0.3451, 0.4348, 0.5611], ["O", 0.0719, 0.9264, 0.6197], ["O", 0.8152, 0.7155, 0.8724], ["Si", 0.1608, 0.4353, 0.9145], ["O", 0.678, 0.9065, 0.4924], ["O", 0.8898, 0.6499, 0.6204], ["O", 0.5804, 0.6659, 0.1538], ["O", 0.3562, 0.3033, 0.6112], ["O", 0.6145, 0.626, 0.9392], ["O", 0.815, 0.3248, 0.0813], ["O", 0.9166, 0.2144, 0.224], ["Hf", 0.4571, 0.1513, 0.3917], ["O", 0.8269, 0.4391, 0.5985], ["O", 0.9429, 0.0424, 0.1199], ["Si", 0.6941, 0.1993, 0.7146], ["O", 0.564, 0.8796, 0.0927], ["O", 0.3874, 0.1557, 0.7516], ["O", 0.6646, 0.0626, 0.7161], ["Si", 0.7794, 0.5701, 0.6186], ["O", 0.3023, 0.4225, 0.4362], ["O", 0.3589, 0.6682, 0.7246], ["Si", 0.3007, 0.5262, 0.0935], ["O", 0.2729, 0.861, 0.3952]]}, "run_times": ["r²SCAN and HSE06 on the channel's crystal in our DFT code (8 atoms): 26 s on 16 vCPUs (Intel Xeon).", "melt, quench and vibrations of the glass with PET-MAD, 6 runs (111 atoms): 2,100 to 2,562 s each on 4 vCPUs (AMD EPYC).", "r²SCAN relaxation of the glass in our DFT code, 6 runs (111 atoms): 136 to 384 s each on 16 vCPUs (AMD EPYC, Intel Xeon).", "levels of the glass in our DFT code, once with HSE06 and twice with dielectric-dependent PBE0, 6 runs (111 atoms): 381 to 595 s each on 16 vCPUs (AMD EPYC, Intel Xeon).", "melt and quench of the insulator on the channel with PET-MAD, 10 runs (224 atoms): 524 to 1,527 s each on 16 vCPUs (AMD EPYC, Intel Xeon).", "r²SCAN relaxation of the stack in our DFT code, 10 runs (224 atoms): 107 to 235 s each on 16 vCPUs (AMD EPYC, Intel Xeon)."]}